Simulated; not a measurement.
{"formula": "MgIn2S4", "space_group": "Imma", "property": "a U for most anions' p and metals' d shells, and the gap", "method": {"name": "ACBN0, starting from the crystal as relaxed in r²SCAN", "program": "Octopus 16.4; Quantum ESPRESSO 7.5", "run_in": "PBEsol+U by ACBN0", "as_run": ["Octopus calculated a U, less its J, for each shell below, from its own orbitals and occupations by ACBN0, self-consistently in PBEsol, without spin or spin–orbit coupling and with no atom moved."], "by_quantity": ["band gap: PBEsol with ACBN0's U's"], "in_general": "ACBN0 gives most anions' p shells and most metals' filled or filling d shells a U, from their Hartree–Fock energy, self-consistently in PBEsol without spin–orbit coupling. Its orbitals aren't orthogonalised, which can change gaps by 1 eV. A magnet starts from its ground state's order, and its orbitals' states aren't searched. On 67 crystals, four magnetic, our tests missed measured gaps by 0.5 eV on average, and by up to 2.4. Octopus calculates the U's and the bands, and Quantum ESPRESSO checks the gap with the same U's. Our own scripts read the gaps from them.", "caveats": ["The real crystal is a cubic spinel that is mostly inverse, with Mg and In mixed on the octahedral sites. This is an ordered model of the wholly inverse one, in Imma, whose a and b axes lie at 45° to the cube's."]}, "notes": ["Octopus calculated a U, less its J, for each shell below, from its own orbitals and occupations by ACBN0, self-consistently in PBEsol, without spin or spin–orbit coupling and with no atom moved.", "The band edges were sought on the k-mesh, and at the ground state's own edges and nearest valleys."], "values": {"band_gap_by_ACBN0_in_eV": 2.26, "mean_U_of_the_most_electronegative_anion's_p_shell_by_ACBN0_in_eV": 5.4}, "structure": {"cell": {"a": 7.662, "b": 7.579, "c": 10.729}, "sites": [["Mg", "4a", 0, 0, 0], ["In", "4c", 0.25, 0.25, 0.25], ["In", "4e", 0, 0.25, 0.6152], ["S", "8h", 0, 0.0121, 0.2417], ["S", "8i", 0.2283, 0.25, 0.0083]], "relaxed_in": "r²SCAN", "starting_structure": "a guess, made by putting its elements into the structure of NiFe2O4 from the Materials Project"}, "notes_on_the_results": {"notes": ["Hubbard U: In1 4d 16.01, In2 4d 15.96, S1 3p 5.35 and S2 3p 5.51 eV. No other shell gets one. A state counts towards a U by its share on that shell, so the U is smaller, often by half, where the shell's band mixes with another.", "Band gap: those U's give 2.26 eV (Quantum ESPRESSO, which checks it, gives 2.29 eV). It is indirect, and the least direct one is 2.31 eV. In plain PBEsol, on the same structure, the gap is 0.88 eV."]}, "run_times": {"this_calculation": ["Octopus, PBEsol ACBN0 self-consistent DFT+U ground state with a second run without U (14 atoms, 2×2×2 k-mesh, 46×46×46 real-space grid): 20 min on 16 vCPUs (AMD EPYC)."]}}